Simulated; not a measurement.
{"formula": "Ag2Zn2F7", "space_group": "Fd-3m", "property": "relaxed structure and formation energy", "method": {"name": "r²SCAN", "program": "dft", "known_error": "On oxides and halides in our tests, it missed measured formation enthalpies by 0.07 eV per atom and volumes by 1% on average. Its competing phases and elements may have used any of our builds. Put on one zero, their energies agreed within 0.13 meV per atom in nine of ten, but about one magnetic run in fifty ended in another state."}, "notes": ["The hull is built from a list of measured and predicted phases of these elements, in the same method. Most of those were relaxed by a learned potential and then loosely by DFT, which in a few left the potential's cell as it was.", "In our tests the cohesive energies of 22 transition metals missed by 0.4 eV per atom on average, and a compound carries its elements' errors in proportion.", "The states at the Fermi level are averaged over about 0.1 eV.", "A label such as F1 counts that element's sites, in the structure's order.", "The formation energy is relative to fcc Ag, hcp Zn and F₂ molecules.", "Our list of phases has no other structure of this formula, so none was compared.", "Without a U, r²SCAN can turn an insulating oxide or halide with moments into a metal.", "r²SCAN can give a metal moments that are too large, or that the real one lacks, and can choose the wrong order."], "caution": "Some of these results are doubtful; see the notes after them.", "structure": {"origin_choice": 2, "cell": {"a": 10.372}, "sites": [["Ag", "16c", 0, 0, 0], ["Zn", "16d", 0.5, 0.5, 0.5], ["F", "8a", 0.125, 0.125, 0.125], ["F", "48f", 0.4193, 0.125, 0.125]], "relaxed_in": "r²SCAN", "before_relaxation": {"source": "a calculated one from the Alexandria database", "space_group": "Fd-3m", "origin_choice": 2, "cell": {"a": 10.577}, "sites": [["Ag", "16c", 0, 0, 0], ["Zn", "16d", 0.5, 0.5, 0.5], ["F", "8a", 0.125, 0.125, 0.125], ["F", "48f", 0.4203, 0.125, 0.125]]}}, "values": {"formation_energy_eV_per_atom": -1.98, "energy_above_hull_meV_per_atom": 11, "cohesive_energy_eV_per_atom": 3.33, "band_gap_eV": 0.0, "states_at_fermi_level_per_eV_per_atom": 0.23, "unenhanced_sommerfeld_coefficient_mJ_per_K2_per_mol_of_atoms": 0.55, "density_g_per_cm3": 5.71, "volume_Å3_per_atom": 12.68, "magnetic_order": "ferromagnetic", "kind_of_order_is_decided_in_this_method": true, "net_moment_μB_per_formula_unit": 1.0, "dimensions_of_bonding": 3, "is_polar": false, "nearest_neighbours_Å": {"Zn–F": 2.02, "Ag–F": 2.25}, "neighbours": {"Ag": "8 F (2 at 2.25 and 6 at 2.54 Å, the nearest two 180° apart)", "Zn": "6 F at 2.02 Å [ZnF₆ octahedron, angles 83 to 97°]", "F1": "4 Ag at 2.25 Å", "F2": "2 Zn at 2.02 Å (131° apart) and 2 Ag at 2.54 Å"}, "shortest_distances_of_other_pairs_Å": {"Ag–Ag": 3.67, "Ag–Zn": 3.67, "Zn–Zn": 3.67}, "lowest_mixture_of_other_formulas": [{"formula": "AgZnF3", "space_group": "R-3c", "share_of_atoms": 0.455, "formation_energy_eV_per_atom": -2.028, "structure_is_by_analogy": true}, {"formula": "AgF2", "space_group": "Pbca", "share_of_atoms": 0.273, "formation_energy_eV_per_atom": -1.328, "structure_is_from": "the Materials Project"}, {"formula": "ZnF2", "space_group": "P4_2/mnm", "share_of_atoms": 0.273, "formation_energy_eV_per_atom": -2.591, "structure_is_from": "the Materials Project"}], "energy_above_that_mixture_meV_per_atom": 11}, "notes_on_the_results": {"notes": ["A learned potential took the relaxation's first steps, and DFT finished it. Its relaxation looked for no distortion of lower symmetry, except any that an order of spins or orbitals brings. A separate calculation of its harmonic phonons, in the same method, gave an imaginary mode. That may mean that the crystal would distort at 0 K, but in a metal or a magnet it can also be only an error of that calculation. These values are for the structure as given.", "Through its 8 F, Ag shares edges with 6 Ag and 6 Zn. Through its 6 F, Zn shares edges with 6 Ag, and corners with 6 Zn (Zn–F–Zn 131°).", "The relaxed crystal is itself among the listed phases, one from Alexandria.", "The Ag ions lie on a symmetry axis and, by a rough count from the net moment, may have their d level partly filled, and no run started from a Jahn–Teller distortion that alternates from ion to ion. So r²SCAN could have missed a gap that needs such a distortion, or an order of the orbitals or charges.", "Its Fermi level lies about 0.2 eV below a gap of about 2.7 eV, with 2 holes between them for every 22 atoms."]}, "run_times": {"relaxation_and_ground_state": ["The learned potential PET-MAD, first guess at the structure, which DFT may not use (22 atoms): 13 s on 4 vCPUs (Intel Xeon).", "r²SCAN single point, 8 runs: from 5 s (22 atoms, 5×5×5 k-mesh, light settings) to 4.2 min (44 atoms, 256 k-points, spin-polarised) on 4 vCPUs, summing to 6.7 min.", "r²SCAN single point, 3 runs (spin-polarised, light settings): from 7 s (22 atoms, 5×5×5 k-mesh) to 56 s (44 atoms, 64 k-points) on 16 vCPUs, summing to 92 s.", "r²SCAN relaxation, 2 runs (spin-polarised): 12 s (22 atoms, 5×5×5 k-mesh, 4 steps) and 54 s (44 atoms, 108 k-points, 7 steps) on 16 vCPUs.", "r²SCAN relaxation, 3 runs (44 atoms, spin-polarised): from 5 s (256 k-points, 2 steps) to 7 s (108 k-points, 6 steps) on one H100 GPU, summing to 17 s.", "r²SCAN single point (44 atoms, 25 k-points, spin-polarised): 17 s on 16 vCPUs (AMD EPYC).", "r²SCAN relaxation (44 atoms, 108 k-points, spin-polarised, 9 steps): 2.8 min on 16 vCPUs (AMD EPYC).", "r²SCAN single point with band energies, 2 runs (22 atoms, 8×8×8 k-mesh, spin-polarised): 27 s (bands at 2 k-points) and 78 s (bands at 47 k-points) on 4 vCPUs.", "Together these used 2.1 vCPU-hours and 17 s of an H100."]}}